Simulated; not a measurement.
{"formula": "C16H13NO3", "space_group": "P2_1", "property": "electric field gradients and quadrupole couplings", "method": {"name": "r²SCAN+rVV10", "program": "dft", "known_error": "In our tests on 74 crystals, 83 quadrupole couplings of various elements lay typically 10% from the measured ones, and within 25% four times in five, though small ones can be far off."}, "notes": ["The gradients are for atoms at rest. Vzz is the tensor's principal value of largest size. A coupling is the size of eQVzz/h, for the isotope's tabulated quadrupole moment Q (Stone, IAEA, INDC(NDS)-0833, 2021). A site's number counts its element's sites in the structure's order.", "Our tests had no ²H, and no ¹⁴N in a molecule. Where water or a CH₃, NH₃ or NH₄ group turns, a measured coupling is an average, and can be far smaller.", "The remaining notes are on the crystal's structure and ground state.", "In a crystal of molecules, the gap in r²SCAN+rVV10 was typically 35 to 45% narrower than by G₀W₀ in our tests."], "caution": "Some of these results are doubtful; see the notes after them.", "values": {"sites": {"C1": {"Vzz_1e21_V_per_m2": 0.72, "asymmetry": 0.68}, "C2": {"Vzz_1e21_V_per_m2": 3.62, "asymmetry": 0.05}, "C3": {"Vzz_1e21_V_per_m2": 3.07, "asymmetry": 0.18}, "C4": {"Vzz_1e21_V_per_m2": 1.72, "asymmetry": 0.44}, "C5": {"Vzz_1e21_V_per_m2": 3.36, "asymmetry": 0.06}, "C6": {"Vzz_1e21_V_per_m2": 5.02, "asymmetry": 0.27}, "C7": {"Vzz_1e21_V_per_m2": 3.98, "asymmetry": 0.84}, "C8": {"Vzz_1e21_V_per_m2": 2.67, "asymmetry": 0.64}, "C9": {"Vzz_1e21_V_per_m2": 1.61, "asymmetry": 0.44}, "C10": {"Vzz_1e21_V_per_m2": 3.29, "asymmetry": 0.1}, "C11": {"Vzz_1e21_V_per_m2": -3.16, "asymmetry": 0.79}, "C12": {"Vzz_1e21_V_per_m2": 2.17, "asymmetry": 0.65}, "C13": {"Vzz_1e21_V_per_m2": 3.25, "asymmetry": 0.13}, "C14": {"Vzz_1e21_V_per_m2": 3.55, "asymmetry": 0.08}, "C15": {"Vzz_1e21_V_per_m2": 2.02, "asymmetry": 0.46}, "C16": {"Vzz_1e21_V_per_m2": -3.56, "asymmetry": 0.81}, "H1": {"Vzz_1e21_V_per_m2": 2.74, "asymmetry": 0.06, "isotope": "2H", "quadrupole_coupling_size_MHz": 0.189, "highest_NQR_line_MHz": 0.145}, "H2": {"Vzz_1e21_V_per_m2": 2.85, "asymmetry": 0.07, "isotope": "2H", "quadrupole_coupling_size_MHz": 0.197, "highest_NQR_line_MHz": 0.151}, "H3": {"Vzz_1e21_V_per_m2": 2.88, "asymmetry": 0.1, "isotope": "2H", "quadrupole_coupling_size_MHz": 0.199, "highest_NQR_line_MHz": 0.154}, "H4": {"Vzz_1e21_V_per_m2": 2.55, "asymmetry": 0.02, "isotope": "2H", "quadrupole_coupling_size_MHz": 0.176, "highest_NQR_line_MHz": 0.133}, "H5": {"Vzz_1e21_V_per_m2": 2.83, "asymmetry": 0.02, "isotope": "2H", "quadrupole_coupling_size_MHz": 0.195, "highest_NQR_line_MHz": 0.147}, "H6": {"Vzz_1e21_V_per_m2": 2.88, "asymmetry": 0.05, "isotope": "2H", "quadrupole_coupling_size_MHz": 0.199, "highest_NQR_line_MHz": 0.152}, "H7": {"Vzz_1e21_V_per_m2": 2.71, "asymmetry": 0.03, "isotope": "2H", "quadrupole_coupling_size_MHz": 0.187, "highest_NQR_line_MHz": 0.142}, "H8": {"Vzz_1e21_V_per_m2": 2.79, "asymmetry": 0.04, "isotope": "2H", "quadrupole_coupling_size_MHz": 0.193, "highest_NQR_line_MHz": 0.146}, "H9": {"Vzz_1e21_V_per_m2": 2.75, "asymmetry": 0.06, "isotope": "2H", "quadrupole_coupling_size_MHz": 0.19, "highest_NQR_line_MHz": 0.146}, "H10": {"Vzz_1e21_V_per_m2": 3.21, "asymmetry": 0.23, "isotope": "2H", "quadrupole_coupling_size_MHz": 0.222, "highest_NQR_line_MHz": 0.179}, "H11": {"Vzz_1e21_V_per_m2": 2.86, "asymmetry": 0.03, "isotope": "2H", "quadrupole_coupling_size_MHz": 0.198, "highest_NQR_line_MHz": 0.15}, "H12": {"Vzz_1e21_V_per_m2": 2.84, "asymmetry": 0.08, "isotope": "2H", "quadrupole_coupling_size_MHz": 0.196, "highest_NQR_line_MHz": 0.151}, "H13": {"Vzz_1e21_V_per_m2": 2.83, "asymmetry": 0.04, "isotope": "2H", "quadrupole_coupling_size_MHz": 0.196, "highest_NQR_line_MHz": 0.149}, "O1": {"Vzz_1e21_V_per_m2": -17.2, "asymmetry": 0.04, "isotope": "17O", "quadrupole_coupling_size_MHz": 10.6, "highest_NQR_line_MHz": 3.19}, "O2": {"Vzz_1e21_V_per_m2": 14.2, "asymmetry": 0.56, "isotope": "17O", "quadrupole_coupling_size_MHz": 8.79, "highest_NQR_line_MHz": 2.5}, "O3": {"Vzz_1e21_V_per_m2": -14.2, "asymmetry": 0.07, "isotope": "17O", "quadrupole_coupling_size_MHz": 8.82, "highest_NQR_line_MHz": 2.64}, "N": {"Vzz_1e21_V_per_m2": -9.22, "asymmetry": 0.31, "Vzz_axis": "at 86° to the line to its nearest atom, an H", "isotope": "14N", "quadrupole_coupling_size_MHz": 4.56, "highest_NQR_line_MHz": 3.78}}}, "structure": {"cell": {"a": 3.842, "b": 14.092, "c": 10.982, "beta": 94.14}, "sites": [["C", "2a", 0.0744, 0, 0.159], ["C", "2a", 0.0482, 0.6981, 0.7691], ["C", "2a", 0.0984, 0.1586, 0.7567], ["C", "2a", 0.1053, 0.7903, 0.7327], ["C", "2a", 0.1415, 0.2545, 0.731], ["C", "2a", 0.1222, 0.5684, 0.9252], ["C", "2a", 0.1886, 0.9877, 0.6735], ["C", "2a", 0.2037, 0.0938, 0.6721], ["C", "2a", 0.1748, 0.6658, 0.8846], ["C", "2a", 0.2852, 0.2849, 0.6243], ["C", "2a", 0.2897, 0.8538, 0.812], ["C", "2a", 0.3484, 0.1236, 0.5665], ["C", "2a", 0.3925, 0.2191, 0.5404], ["C", "2a", 0.3629, 0.7297, 0.9626], ["C", "2a", 0.4201, 0.8217, 0.9279], ["C", "2a", 0.4517, 0.0394, 0.4991], ["H", "2a", 0.0147, 0.6353, 0.1607], ["H", "2a", 0.0944, 0.1505, 0.2938], ["H", "2a", 0.0102, 0.8129, 0.6421], ["H", "2a", 0.0763, 0.4603, 0.3436], ["H", "2a", 0.1324, 0.9364, 0.108], ["H", "2a", 0.0601, 0.3068, 0.7954], ["H", "2a", 0.0833, 0.482, 0.7651], ["H", "2a", 0.3147, 0.0307, 0.2006], ["H", "2a", 0.3162, 0.3602, 0.6077], ["H", "2a", 0.492, 0.9873, 0.8403], ["H", "2a", 0.4659, 0.7046, 0.0512], ["H", "2a", 0.4295, 0.3705, 0.0129], ["H", "2a", 0.5117, 0.2409, 0.4583], ["O", "2a", 0.2418, 0.5413, 0.0268], ["O", "2a", 0.3634, 0.9607, 0.5617], ["O", "2a", 0.3998, 0.5339, 0.5941], ["N", "2a", 0.3514, 0.9459, 0.779]], "relaxed_in": "r²SCAN+rVV10", "starting_structure": "a measured one from the Crystallography Open Database"}, "ground_state": {"method": "r²SCAN+rVV10", "program": "dft", "energy_above_hull_meV_per_atom": 186, "magnetic_order": "none"}, "notes_on_the_results": {"notes": ["By Löwdin's projections, N's p orbital along the axis of Vzz holds 1.66 electrons, and the two across it 1.22 each on average. These counts move charge from anions to cations, so they compare only between sites with like neighbours, and to about 0.03 electron. In our tests such counts followed large changes of a gradient, but not always those of about 10%.", "Where the asymmetry is near 1, Vzz's sign and axis say little.", "The remaining notes are on the crystal's structure and ground state.", "Its volume ends 7% smaller than in the measured structure from which it began. The calculation leaves out thermal and zero-point expansion."]}, "run_times": {"this_property": ["r²SCAN+rVV10 single point with electric field gradients (66 atoms, 72 k-points): 16 s on 16 vCPUs (AMD EPYC).", "r²SCAN+rVV10 single point (66 atoms, 72 k-points): 84 s on 16 vCPUs (Intel Xeon).", "Together these used 27 vCPU-minutes."]}}